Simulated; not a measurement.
{"formula": "MgZnSeS", "space_group": "P3m1", "property": "band gap under pressure", "method": {"name": "r²SCAN, from cells of slightly less and more volume with the shape and atoms relaxed, at 0 K", "program": "dft", "known_error": "In our tests of r²SCAN on nine mostly stiff crystals without moments, the gap's dE/d ln V was on average 1.0 eV from the measured one and its dE/dP 7 meV per GPa, though a soft crystal's error per GPa can be many times that."}, "notes": ["The remaining notes are on the crystal's structure and ground state.", "The gap in r²SCAN is typically 20 to 30% too narrow, by our tests."], "values": {"gap_slope_with_pressure_meV_per_GPa": 52.4, "gap_slope_with_log_volume_eV": -3.17, "least_direct_gap_slope_with_log_volume_eV": -3.17, "hydrostatic_bulk_modulus_GPa": 60.4}, "structure": {"cell": {"a": 3.995, "c": 6.586}, "sites": [["Mg", "1a", 0, 0, 0], ["Zn", "1b", "1/3", "2/3", 0.4793], ["Se", "1b", "1/3", "2/3", 0.8512], ["S", "1a", 0, 0, 0.3727]], "relaxed_in": "r²SCAN", "starting_structure": "a calculated one from the Open Quantum Materials Database"}, "ground_state": {"method": "r²SCAN", "program": "dft", "energy_above_hull_meV_per_atom": 86, "band_gap_eV": 2.32, "magnetic_order": "none"}, "notes_on_the_results": {"notes": ["With 2% less and more volume (steps of 0.02 in ln V), and the shape and atoms relaxed, the pressure changes by +1.26 and −1.16 GPa, which is a bulk modulus of 60.4 GPa. Each 1% of volume changes a by 0.36% and c by 0.28%.", "The r²SCAN gap changes by +64 meV when squeezed and by −63 meV when stretched, so dE/d ln V is −3.17 eV and dE/dP is 52.4 meV per GPa.", "The gap stays direct, so the least direct gap has nearly the same slope."]}, "run_times": {"this_property": ["r²SCAN relaxation in a fixed cell, 5 runs (4 atoms, 450 k-points): from 12 s (2 steps) to 17 s (4 steps) on 4 vCPUs (AMD EPYC), summing to 71 s.", "r²SCAN single point with band energies, 3 runs (4 atoms, 144 k-points, bands at 51 k-points): 10 to 11 s each on 4 vCPUs (AMD EPYC), summing to 32 s.", "Together these used 6.9 vCPU-minutes."]}}